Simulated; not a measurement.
{"title": "Diffusion of Fe through RuTi, by Ti vacancies", "series": ["Fe in intermetallic compounds, on a host atom's site", "Guests in RuTi, on the Ti site"], "method": "Plane-wave PAW DFT in our DFT code, in a neutral periodic cell of the ideal crystal, of fixed size, at 0 K, with no zero-point energy or spin–orbit coupling. The learned potential PET-OMat-S 1.0 proposed starting structures, and gives none of the values. r²SCAN relaxed them with quicker settings: a 2×2×2 k-mesh, a smearing of 0.2 eV, coarser grids, larger cores for a host's late metals, and plane waves that fade out around 390 eV. r²SCAN's energies are single points at those structures, on a 5×5×5 mesh (interpolated from a coarser one) with that cutoff at 510 eV and a search for lower electronic and magnetic states, and are extrapolated from a smearing of 0.1 eV to none. PBEsol, RPBE and optB86b-vdW gave single points on the coarse mesh, with spin only where r²SCAN has moments and with those structures stretched to each one's own lattice, and take r²SCAN's correction for the mesh.", "search": "The potential found 14 forms and tried 50 paths between them. r²SCAN then made 15 relaxations, screened the saddles that could matter by single points, and made 5 climbing-image elastic bands, from bent starts. No saddle's vibrations were calculated. The search allows one vacancy, within 5.6 Å of the guest, and at most one host atom on a wrong site, so it leaves out clusters of vacancies. This is diffusion through the perfect lattice, while in a real film grain boundaries are often much faster.", "definitions": "The migration barrier is the highest saddle of the lowest path found on which the guest can travel without end, over the defect's lowest form. The pair has to travel as a whole, so the vacancy must also get round the guest, or leave it and come back. A binding energy is positive where the two attract. The activation energies are the highest saddle over the lone guest on its site, with and without the cost of making the vacancy, and hold at low temperature while few guests are paired. But where a vacancy costs less than the binding energy, most guests on these sites are paired in equilibrium, so the one with equilibrium vacancies counts from the pair, and equals the migration barrier. Clusters aren't allowed for. A guest that prefers another sort of site has to pay that difference too. A removed host atom goes to a reservoir at either of two limits. Each is where the host meets that pure element (hexagonal close-packed Ru; hexagonal close-packed Ti) or, if that comes first, where the other element's vacancies cost nothing. Each method has its own limits, which are named as in r²SCAN. These are outer bounds, which ignore antisites, the host's other compounds and any that the guest would form. A relaxation volume is by how much the defect would swell a free crystal, and directions are on the conventional cell's three axes.", "known_errors": "Against measurements, the main method's activation energies with equilibrium vacancies, taken at a pure element's chemical potential or midway between the two and not at these records' narrower limits, were 51% off on average (2.25 eV, and at worst 101% too high, for Mo in MoSi₂) for 10 cases in TiC, ZrC, NbC, NiAl, MoSi₂, TiSi₂, CoSi₂ and TiN, and 9 were too high. That misses our mark for the values. The other functionals erred alike. The cell's size and the search's limits explain a part. The rest, which wasn't tested, is probably that real samples are off stoichiometry, and diffuse by clusters of defects or along boundaries. So diffusion in a real film may be many decades faster. The barrier wasn't checked apart from the other terms. In tests, a final mesh 1.6 times as dense moved 9 barriers by 0.01 eV on average (0.4% of their size, and 0.03 eV at most), and 21 vacancies' formation energies by 0.03 eV on average (1.4% of their size, and 0.13 eV at most). Cells of twice the size moved 14 barriers by 0.09 eV on average (3.0% of their size, and 0.39 eV at most), and 12 vacancies' formation energies by 0.07 eV on average (2.3% of their size, and 0.29 eV at most). VASP in our DFT code's place moved 7 barriers by 0.01 eV on average (0.3% of their size, and 0.02 eV at most), and 4 vacancies' formation energies by 0.01 eV on average (0.3% of their size, and 0.02 eV at most). The search can miss a lower path or form. Of 53 routes that a test searched again, twice as hard and with other potentials, 4 ended with a saddle or a resting form over 0.1 eV lower, and 2 with one that much higher, by up to 23% of the barrier. Binding energies are less sure in proportion. The denser mesh moved 7 of them by 0.03 eV on average (9% of their size, and 0.06 eV at most), and the larger cells moved 10 by 0.04 eV (10%, and 0.14 eV at most).", "doubts": ["Some of these results are doubtful; see the notes after them."], "host": {"name": "RuTi", "structure": "CsCl type", "space_group": "Pm-3m (221)", "r²SCAN lattice constants, Å": [3.066, 3.066, 3.066], "r²SCAN bulk modulus, GPa": 229, "supercell": "108 sites, at least 13.01 Å from their images", "formation energy, eV per atom": {"r²SCAN": -0.85, "PBEsol": -0.75, "RPBE": -0.74, "optB86b-vdW": -0.76}, "r²SCAN mean Bader charges, e": {"Ru": -1.45, "Ti": 1.45}, "r²SCAN chemical potentials, in eV from the pure elements'": {"Ru-rich": {"Ru": 0.0, "Ti": -1.7}, "Ti-rich": {"Ru": -1.7, "Ti": 0.0}}}, "values": {"migration barrier, eV": {"r²SCAN": 2.65, "PBEsol": 2.64, "RPBE": 2.44, "optB86b-vdW": 2.58}, "vacancy's formation energy, eV": {"against pure Ti": {"r²SCAN": 3.86, "PBEsol": 3.66, "RPBE": 3.38, "optB86b-vdW": 3.44}, "Ru-rich": {"r²SCAN": 2.16, "PBEsol": 2.15, "RPBE": 1.9, "optB86b-vdW": 1.91}, "Ti-rich": {"r²SCAN": 3.86, "PBEsol": 3.66, "RPBE": 3.38, "optB86b-vdW": 3.44}}, "activation energy with equilibrium vacancies, eV": {"Ru-rich": {"r²SCAN": 4.95, "PBEsol": 4.98, "RPBE": 4.48, "optB86b-vdW": 4.67}, "Ti-rich": {"r²SCAN": 6.64, "PBEsol": 6.49, "RPBE": 5.96, "optB86b-vdW": 6.2}}, "binding energy of the lowest pair, eV": {"r²SCAN": -0.14, "PBEsol": -0.18, "RPBE": -0.14, "optB86b-vdW": -0.18}, "activation energy at a fixed concentration of vacancies, eV": {"r²SCAN": 2.79, "PBEsol": 2.83, "RPBE": 2.58, "optB86b-vdW": 2.76}, "r²SCAN binding energy of a pair 5.31 Å apart, partly with the quicker settings, eV": -0.14, "the path's highest hop that moves the guest": {"in which": "the guest moves 2.96 Å", "its top over the lowest pair, eV": {"r²SCAN": 2.39, "PBEsol": 2.45, "RPBE": 2.17, "optB86b-vdW": 2.32}}, "directions": "That barrier is for travel in all three dimensions.", "agreement": "r²SCAN, PBEsol, RPBE and optB86b-vdW put the migration barrier from 2.44 to 2.65 eV, a spread of 8% of r²SCAN's value."}, "rates": {"about": "Each is log₁₀ of a rate in s⁻¹, as ν exp(−E/kT) with that functional's energy. ν is 5.7 THz, the frequency in a sine-shaped well of the limiting hop's r²SCAN height, length and mass. That leaves out the entropy and the number of equivalent hops, which can add two or more decades, and an error of 0.1 eV is 0.75 decades at 400 °C.", "one pair's passages over the highest saddle": {"100 °C": {"r²SCAN": -23.0, "PBEsol": -22.9, "RPBE": -20.2, "optB86b-vdW": -22.0}, "400 °C": {"r²SCAN": -7.1, "PBEsol": -7.0, "RPBE": -5.5, "optB86b-vdW": -6.5}, "800 °C": {"r²SCAN": 0.3, "PBEsol": 0.3, "RPBE": 1.3, "optB86b-vdW": 0.7}}}, "the lowest form, in r²SCAN": {"form": "The guest is on a site of Ti, 0.01 Å from its centre. Empty site: Ti (4.3 Å from the guest).", "guest's nearest atoms' distances, Å": {"Ru": [2.65, 2.65, 2.67, 2.67, 2.67, 2.67, 2.68, 2.68], "Ti": [3.01, 3.01, 3.01, 3.01, 3.03, 3.03]}, "guest's Bader charge, e": 0.48, "guest's Bader volume, Å³": 11.3, "guest's moment, μB": 3.4, "relaxation volume, Å³": -8.5, "atoms around the guest (x y z from it, Å)": "Ru 1.52 1.56 1.52; Ru 1.52 -1.56 1.52; Ru -1.55 -1.54 1.53; Ru 1.53 1.54 -1.55; Ru -1.55 1.54 1.53; Ru 1.53 -1.54 -1.55; Ru -1.55 1.54 -1.55; Ru -1.55 -1.54 -1.55; Ti 0.00 3.01 0.00; Ti 0.00 -3.01 0.00; Ti 0.09 0.00 3.01; Ti 3.01 0.00 0.08; Ti -0.01 0.00 -3.03; Ti -3.03 0.00 -0.01"}, "the highest saddle, in r²SCAN": {"on a hop in which": "an atom of Ti moves 2.87 Å", "that atom's nearest atoms' distances, Å": {"Ru": [2.35, 2.35, 2.37, 2.37]}, "guest's nearest atoms' distances, Å": {"Ru": [2.64, 2.64, 2.64, 2.64, 2.69, 2.69, 2.7, 2.7], "Ti": [3.0, 3.03, 3.05, 3.05, 3.06, 3.37]}, "guest's Bader charge, e": 0.48, "guest's Bader volume, Å³": 11.5, "guest's moment, μB": 3.39, "relaxation volume, Å³": -3.1, "atoms around the guest (x y z from it, Å)": "Ru -1.55 -1.49 1.53; Ru 1.55 -1.49 1.53; Ru 1.68 -1.36 -1.53; Ru -1.68 -1.36 -1.53; Ru -1.53 1.59 1.53; Ru 1.53 1.59 1.53; Ru -1.53 1.60 -1.54; Ru 1.53 1.60 -1.54; Ti 0.00 0.02 3.00; Ti 0.00 -0.02 -3.03; Ti -3.05 0.06 0.02; Ti 3.05 0.06 0.02; Ti 0.00 3.06 0.00; Ti 0.00 -3.00 -1.53"}, "path": {"about": "Energies here are r²SCAN's with the quicker settings, over form A, which is the lowest with the final ones. These hops can be repeated without end, and each round advances the guest by 2.17 Å along [1 0 -1] on average.", "forms": {"A": {"energy, eV": 0.0, "form": "The guest is on a site of Ti, 0.01 Å from its centre. Empty site: Ti (4.3 Å from the guest)."}, "B": {"energy, eV": 0.06, "form": "The guest is on a site of Ti, 0.06 Å from its centre. Empty site: Ti (3.0 Å from the guest)."}}, "hops": [{"from": "A", "to": "B", "in which": "an atom of Ti moves 2.87 Å", "top, eV": 2.65}, {"from": "B", "to": "B", "in which": "the guest moves 2.96 Å", "top, eV": 2.39}, {"from": "B", "to": "A", "in which": "an atom of Ti moves 2.87 Å", "top, eV": 2.65}]}, "notes_on_the_results": {"doubts": ["A host atom's hop limits the path, and atoms can take wrong sites well under its top. Cycles with two host atoms on wrong sites weren't tried, so the barrier is an upper bound."]}, "run_times": ["r²SCAN relaxation of the perfect supercell, in our DFT code (108 atoms): 68 s on 16 vCPUs (AMD EPYC).", "r²SCAN single points at the full cutoff, on the fine mesh with a search for lower electronic states, and on the coarse mesh, in our DFT code, 2 runs (107 to 108 atoms): 688 to 954 s each on 32 vCPUs (AMD EPYC).", "single points in PBEsol, RPBE, optB86b-vdW, in our DFT code, 2 runs (107 to 108 atoms): 341 to 357 s each on 8 vCPUs (AMD EPYC, Intel Xeon).", "relaxations of a reference crystal or molecule in each functional, in our DFT code, 8 runs (2 atoms): 7 to 21 s each on 8 vCPUs (AMD EPYC).", "a search for forms and paths with the learned potential PET-OMat-S 1.0, which only proposes structures (107 atoms): 426 s on 8 vCPUs (AMD EPYC).", "a stretch of the search for the lowest path, which is many r²SCAN relaxations and elastic bands, in our DFT code (107 atoms): 445 s on one H100.", "r²SCAN single points at the full cutoff, on the fine mesh with a search for lower electronic states, and on the coarse mesh, in our DFT code, 5 runs (107 to 108 atoms): 41 to 46 s each on one H100.", "single points in PBEsol, RPBE, optB86b-vdW, in our DFT code, 2 runs (107 to 108 atoms): 29 to 113 s each on one H100.", "a search for single sites' forms with the learned potential PET-OMat-S 1.0, which only proposes structures, 2 runs (107 to 108 atoms): 41 to 243 s each on 4 vCPUs (AMD EPYC).", "r²SCAN relaxations of one site, in our DFT code, 2 runs (107 to 108 atoms): 157 to 419 s each on 8 vCPUs (AMD EPYC, Intel Xeon 6975P-C)."]}